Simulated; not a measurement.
{"property": "migration barrier of a dopant or an impurity", "host": "YF3", "host_structure": "orthorhombic", "guest": "Hf", "defect": "interstitial Hf", "charge": 2, "unpaired_electrons": 0, "choice_of_charge": "A rough first look in r²SCAN tried the charges +4, +3 and +2. This one was taken as the lowest of those over part of the gap. It needn't be the stable one at a given Fermi level.", "definition": "The highest point of the lowest path that was found on which the guest can travel without end in at least one direction, counted from the defect's lowest form (a form is a relaxed local minimum), at a fixed charge and spin. As for diffusion in equilibrium, the path needn't pass through that form, though a guest that starts there has to get out of it first. The guest may take a host atom's site while that atom stays beside it (within 3.3 Å for the lowest form, unless the path has a lower one, and about 4.6 Å on the way, or 0.3 Å more in the larger cell). It leaves out the energy to form the defect, and any trapping at others.", "method": "Plane-wave PAW DFT in our DFT code, on the host's r²SCAN lattice, with the supercell fixed and all atoms free. Forms were relaxed from many starts and joined by climbing-image elastic bands, in r²SCAN at 420 eV, in 64 sites with one mean-value k-point. The search then went on from its low forms and hops in 256 sites with the Γ point. In all it took 278 relaxations and 224 bands in r²SCAN. r²SCAN's barrier is from single points on the deciding structures, at 520 eV with one mean-value k-point. HSE06's adds to each of those the change from r²SCAN to HSE06 in the 64-site cell, where both relaxed the forms and the bands. HSE06 had no search of its own. The barrier has no spin polarisation. Single points at 420 eV, with the searches' k-points, then tested the lowest form and the highest saddle against r²SCAN's triplet and, if that lay under 2.5 eV above, against a start with opposite spins. Warnings about magnetism can come from those. A charged cell has a uniform background, and no correction, which would nearly cancel in a barrier. There is no zero-point, thermal, spin–orbit or added dispersion term.", "known_errors": "Against measured barriers of interstitials, r²SCAN missed 13 in covalent semiconductors, mostly silicon, by 0.11 eV on average (at worst 0.75 too low); 5 of H, Li and He in TiO₂, SnO₂ and In₂O₃ by 0.42 eV on average (at worst 1.15 too low); and 10 loosely measured ones, most in nitrides, by 0.43 eV on average (at worst 1.15 too low). HSE06 did about as well. None was of a halogen or in HfO₂, ZrO₂ or Al₂O₃, and a measured barrier can include trapping or be along a harder direction. The search can miss a lower form or path. A second one, with other random starts and twice the effort, moved 3 of 97 barriers by over 0.1 eV. VASP, on the same structures, came within 0.02 eV of 18 r²SCAN barriers of closed-shell defects in hosts with a gap, on average, and 0.11 at worst.", "doubts": ["Some of these results are doubtful; see the notes after them."], "migration_barrier_eV": {"r2SCAN": 1.29, "HSE06": 1.16}, "r2SCAN_barrier_is_for_travel": "along [0 1 0]", "directions": {"about": "These are r²SCAN's as relaxed, and those by extent count from form A. Directions and planes are in the conventional cell, and stand for their equivalents, which together may span more dimensions than one path does. All but the lowest had a lighter search, and so are upper bounds.", "r2SCAN_barriers_by_extent_of_travel_eV": {"along [0 1 0]": 1.29, "in all three dimensions": 1.7}}, "path": {"about": "Structures and energies here are r²SCAN's as relaxed, before the final single points, and energies count from form A. A letter stands for all of a form's copies by symmetry, and a hop may be taken either way. Up to five of the lowest forms are listed, with those on the path. Other atoms than those named may lie well off their sites.", "forms": {"A": {"r2SCAN_energy_eV": 0.0, "is": "Hf between the sites. Nearest to the guest are 6 F at 2.02 to 2.18 Å."}, "B": {"r2SCAN_energy_eV": 0.52, "is": "Hf between the sites. Nearest to the guest are 6 F at 1.92 to 2.16 Å."}, "C": {"r2SCAN_energy_eV": 0.68, "is": "Hf between the sites, with a displaced F atom 2.0 Å from it. Nearest to the guest are 8 F at 2.01 to 2.40 Å."}, "D": {"r2SCAN_energy_eV": 0.84, "is": "Hf 0.7 Å from a site of Y, with a displaced Y atom 2.9 Å from it. Nearest to the guest are 6 F at 2.05 to 2.33 Å."}, "E": {"r2SCAN_energy_eV": 1.03, "is": "Hf between the sites, with a displaced Y atom 2.9 Å from it. Nearest to the guest are 6 F at 2.02 to 2.22 Å."}}, "hops": [{"hop": 1, "between": ["A", "B"], "largest_moves": "Hf by 2.2 Å and Y by 1.2 Å", "r2SCAN_energies_along_it_eV": [0.0, 0.25, 1.0, 1.29, 1.19, 1.17, 0.81, 0.75, 0.67, 0.52], "is_the_highest": true, "its_moments_or_occupations_change_on_the_way": true}, {"hop": 2, "between": ["C", "B"], "largest_moves": "Y by 0.9 Å and Hf by 0.7 Å", "r2SCAN_energies_along_it_eV": [0.68, 0.73, 0.75, 0.65, 0.52]}], "a_sequence_of_hops_that_repeats": [1, 2, 2, 1], "at_the_highest_saddle": "Nearest to the guest are 6 F at 2.00 to 2.24 Å."}, "other_spins_with_energies_over_this_lowest_form": [{"unpaired_electrons": 2, "lowest_form_eV": {"r2SCAN": 0.14, "HSE06": 0.17}, "top_of_its_path_eV": {"r2SCAN": 1.59, "HSE06": 1.57}}], "r2SCAN_as_relaxed_by_sites_in_the_supercell_eV": {"64": 1.43, "256": 1.29, "64, for the larger cell's form and saddle": 1.49}, "structures": {"about": "The cells are the host's r²SCAN ones. The atoms are those within 4.5 Å of the guest, in Å from it, as r²SCAN relaxed them. The saddle needn't lie beside the lowest form.", "space_group": "Pnma (62)", "conventional_cell_ang": [[6.374, 0.0, 0.0], [0.0, 6.862, 0.0], [0.0, 0.0, 4.377]], "supercell_ang": [[12.748, 0.0, -8.754], [-12.748, 0.0, -8.754], [0.0, 13.723, 8.754]], "lowest_form": ["Hf 0.00 0.00 0.00", "F 0.44 1.83 0.73", "F -0.44 -1.83 -0.73", "F -1.24 -0.22 1.66", "F 1.24 0.22 -1.66", "F 2.10 -0.23 0.52", "F -2.10 0.23 -0.53", "F 0.98 0.44 2.80", "F -0.97 -0.44 -2.80", "Y -1.01 1.79 -2.29", "Y 1.01 -1.79 2.29", "Y -2.56 -1.92 0.39", "Y 2.56 1.92 -0.39", "Y -0.85 1.87 2.74", "Y 0.85 -1.87 -2.74", "F 0.96 2.88 -1.66", "F -0.96 -2.88 1.66", "F -2.08 2.87 -0.54", "F 2.08 -2.87 0.54", "F -3.02 1.76 1.87", "F 3.02 -1.76 -1.87", "F -3.36 -1.76 -1.75", "F 3.36 1.76 1.75", "F 1.09 3.06 2.82", "F -1.09 -3.06 -2.82", "F -4.26 -0.46 0.57", "F 4.26 0.46 -0.57", "F -1.05 3.85 1.70", "F 1.05 -3.85 -1.70", "Y -4.03 1.71 -0.22", "Y 4.03 -1.71 0.22", "F -3.19 1.66 -2.54", "F 3.19 -1.66 2.54", "F -0.21 -1.70 4.10", "F 0.21 1.70 -4.10"], "highest_saddle": ["Hf 0.00 0.00 0.00", "F 1.16 1.47 0.71", "F -1.90 -0.62 -0.52", "F -1.16 1.73 -0.43", "F 1.62 -0.25 -1.43", "F 0.26 -2.14 -0.40", "F -0.68 -1.35 1.66", "F 2.46 -1.04 0.67", "Y -0.56 1.06 -2.64", "F -2.26 0.89 1.76", "F -0.48 -1.22 -2.74", "Y -0.20 1.13 2.83", "F 1.49 2.20 -1.74", "F 1.53 -0.30 2.91", "Y 3.09 1.16 -0.34", "Y -2.01 -2.70 0.43", "Y 1.41 -2.48 2.15", "F -0.49 3.15 1.77", "Y -3.55 0.92 -0.15", "Y 1.39 -2.48 -2.47", "F -2.73 1.02 -2.46", "F -3.83 -1.26 0.66", "F 1.70 2.36 2.93", "F -0.43 -3.79 1.66", "F -0.60 3.27 -2.58", "F -2.84 -2.59 -1.72", "F -1.58 -0.30 3.96", "F 2.80 3.23 0.54", "F 0.84 0.98 -4.21", "F 3.90 1.01 1.81", "F 0.44 4.40 -0.30"]}, "notes_on_the_results": {"doubts": ["At the highest saddle the closed shell isn't the lowest electronic state. With opposite spins free to part, and no net moment, a single point is lower in r²SCAN by 0.16 eV; in HSE06, on r²SCAN's structure in the smaller cell, by 0.05 eV; in HSE06, at its own highest saddle in the smaller cell, by 0.09 eV. The barrier as calculated is the closed shell's, and so may be too high, though another hop, which wasn't tested, could limit its fall."]}, "warnings_in_any_run_including_those_set_aside": {"cutoff_below_recommended": "The cutoff of 420 eV is below the recommended 500 eV.", "changed_orbitals": "An atom's p, d or f electrons moved to other orbitals or atoms between two SCF runs.", "neb_electronic_states": "The barrier may be based on energies from two different electronic states.", "barrier_in_doubt": "The path is highest at an end point, so it has no barrier, to the accuracy of force_tolerance.", "neb_end_point": "The last end point is at least 0.132 eV higher than another geometry on the same side of the energy maximum, so the barrier from this end point is underestimated.", "lost_moment": "An atom or the cell lost its initial magnetic moment."}, "run_times": ["a first look at one charge, with several r²SCAN relaxations side by side, in our DFT code (65 atoms): 246 s on 16 vCPUs (AMD EPYC).", "a stretch of the search, which is many r²SCAN relaxations and elastic bands, in our DFT code, 10 runs (65 to 257 atoms): 4,990 to 7,295 s each on 16 vCPUs (AMD EPYC).", "r²SCAN single point, in our DFT code, 6 runs (65 atoms): 10 to 16 s each on 16 vCPUs (AMD EPYC).", "r²SCAN single point, at the higher cutoff and on the finer mesh, in our DFT code, 10 runs (257 atoms): 87 to 197 s each on 16 vCPUs (AMD EPYC).", "relaxations in r²SCAN and then in HSE06, in our DFT code, 3 runs (65 atoms): 65 to 147 s each on 16 vCPUs (AMD EPYC).", "elastic bands in r²SCAN and then in HSE06, with their ends' relaxations, in our DFT code, 7 runs (65 atoms): 339 to 1,437 s each on 16 vCPUs (AMD EPYC).", "HSE06 single point, in our DFT code, 2 runs (65 atoms): 32 to 78 s each on 16 vCPUs (AMD EPYC).", "r²SCAN single points that test a closed shell against spin-polarised states, in our DFT code (257 atoms): 403 s on 16 vCPUs (AMD EPYC).", "r²SCAN and HSE06 single points that test a closed shell against spin-polarised states, in our DFT code, 2 runs (65 atoms): 218 to 300 s each on 16 vCPUs (AMD EPYC)."]}